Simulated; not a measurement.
{"formula": "Cu6Br5Cl", "space_group": "P3m1", "property": "band gap", "method": {"name": "HSE06, without phonons or spin–orbit coupling, but for the values that name the coupling", "program": "dft", "known_error": "In our tests on 80 compounds of Cu or Ag, HSE06 missed the measured gap by 0.35 eV on average, and was usually too narrow."}, "notes": ["HSE06's band edges were sought on its k-mesh, at points where the ground state's bands lie at or near their edges, and where its own levels pointed to a narrower gap. So a place that symmetry doesn't fix is usually taken from those bands, and is only rough.", "Coordinates of k are in the reciprocal axes of the conventional cell.", "The remaining notes are on the crystal's structure and ground state.", "r²SCAN binds monovalent Cu in halides too weakly against divalent Cu and the metal, by 0.3 to 0.5 eV for each Cu atom in our tests against measurement. So it makes the real CuCl, CuBr and CuI unstable, and halides with less Cu too stable."], "values": {"band_gap_eV": 2.64, "gap_type": "indirect", "valence_top_at": "near k = (0.07, 0.07, 0)", "conduction_bottom_at": "Γ", "least_direct_gap_eV": 2.67, "least_direct_gap_at": "Γ", "band_gap_with_spin_orbit_eV": 2.63}, "structure": {"cell": {"a": 3.851, "c": 19.73}, "sites": [["Cu", "1a", 0, 0, 0], ["Cu", "1a", 0, 0, 0.3238], ["Cu", "1a", 0, 0, 0.6605], ["Cu", "1b", "1/3", "2/3", 0.594], ["Cu", "1b", "1/3", "2/3", 0.9336], ["Cu", "1c", "2/3", "1/3", 0.2529], ["Br", "1a", 0, 0, 0.5359], ["Br", "1a", 0, 0, 0.8754], ["Br", "1b", "1/3", "2/3", 0.0582], ["Br", "1b", "1/3", "2/3", 0.7187], ["Br", "1c", "2/3", "1/3", 0.3802], ["Cl", "1a", 0, 0, 0.2068]], "relaxed_in": "r²SCAN+rVV10", "starting_structure": "a calculated one, made by putting other elements into a structure from the Materials Project or the Crystallography Open Database and relaxing it with the learned potential PET-OMat"}, "ground_state": {"method": "r²SCAN+rVV10", "program": "dft", "energy_above_hull_meV_per_atom": 51, "band_gap_eV": 1.35, "magnetic_order": "none"}, "notes_on_the_results": {"notes": ["At their nearest, the two edges' k-points lie 0.24 Å⁻¹ apart.", "The gap with spin–orbit coupling is HSE06's, less the 0.01 eV that the coupling takes from the gap in r²SCAN on this structure."]}, "run_times": {"this_property": ["HSE06 single point with band energies (12 atoms, 98 k-points, bands at 5 k-points): 2.9 min on 16 vCPUs (Intel Xeon).", "r²SCAN single point, 2 runs (12 atoms): 12 s (36 k-points) and 44 s (200 k-points) on 4 vCPUs (Intel Xeon).", "r²SCAN single point with band energies, 3 runs (12 atoms, 36 k-points): from 17 s (bands at 21 k-points) to 31 s (bands at 56 k-points) on 4 vCPUs (Intel Xeon), summing to 76 s.", "r²SCAN+SOC single point with band energies (12 atoms, 36 k-points, with a search for the band edges over many further k-points): 31 s on 16 vCPUs (AMD EPYC).", "Together these used 64 vCPU-minutes.", "Of these, the runs added for a study of the band edges with spin–orbit coupling (methods run: r²SCAN, r²SCAN+SOC) used 17 vCPU-minutes.", "A calculation may also rest on runs that weren't added for it."]}}